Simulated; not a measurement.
{"formula": "Pd2TiIn", "space_group": "Fm-3m", "property": "relaxed structure and ground state", "method": {"name": "SCAN", "program": "VASP 6.6.1", "in_general": "The crystal is relaxed with density functional theory in VASP, a plane-wave PAW code, using SCAN, a meta-GGA functional, with spin. DFT starts from a learned potential's guess (PET-MAD or PET-OMat) where that lies near the starting structure, and from the starting structure too where the guess goes far. A few collinear magnetic orders are tried wherever a moment survives, and the relaxation keeps the starting symmetry unless such an order lowers it. All this is at 0 K, for perfectly ordered crystals, without zero-point energy, spin–orbit coupling, a Hubbard U or long-range dispersion forces. VASP gives the energies, forces and stresses, and our own optimiser moves the atoms and the cell, with the stress corrected for the finite cutoff."}, "structure": {"cell": {"a": 6.374}, "sites": [["Pd", "8c", 0.25, 0.25, 0.25], ["Ti", "4a", 0, 0, 0], ["In", "4b", 0.5, 0.5, 0.5]], "relaxed_in": "SCAN", "starting_structure": "a calculated one from the Materials Cloud three-dimensional crystals database, as copied in the data set Massive Atomic Diversity", "before_relaxation": {"space_group": "Fm-3m", "cell": {"a": 6.359}, "sites": [["Pd", "8c", 0.25, 0.25, 0.25], ["Ti", "4a", 0, 0, 0], ["In", "4b", 0.5, 0.5, 0.5]]}}, "values": {"volume_Å3_per_atom": 16.18, "density_g_per_cm3": 9.63, "formation_energy_eV_per_atom": -0.654, "band_gap_eV": 0.0, "magnetic_order": "none"}, "notes_on_the_results": {"notes": ["Relaxed Pd₂TiIn: space group Fm-3m, 4 atoms in the primitive cell, 16.18 Å³ per atom, 9.63 g/cm³", "Neighbours: Pd has 4 In at 2.76 Å, 4 Ti at 2.76 Å and 6 Pd at 3.19 Å. Ti has 8 Pd at 2.76 Å and 6 In at 3.19 Å. In has 8 Pd at 2.76 Å and 6 Ti at 3.19 Å.", "Formation energy: −0.654 eV per atom, from fcc Pd (space group Fm-3m, ferromagnetic in SCAN, unlike the real metal), ω-Ti (space group P6/mmm, ferrimagnetic in SCAN, unlike the real metal; SCAN puts this form 27 meV per atom lower than hcp Ti) and tetragonal In (space group I4/mmm).", "Magnetism: no moments. No lower state came from starting with parallel spins. The first, coarse run had moments, which died in the relaxation.", "Band gap (SCAN): none, so it is a metal. The density of states at the Fermi level, averaged over about 0.1 eV, is 0.80 per eV per atom."]}, "run_times": {"this_calculation": ["VASP, SCAN single point, 3 runs (4 atoms, light settings): from 37 s (7×7×7 k-mesh) to 90 s (7×7×7 k-mesh, spin-polarised) on 4 vCPUs (Intel Xeon), summing to 3.0 min.", "The learned potential PET-OMat, finite-difference Hessian to precondition DFT's relaxation, 3 runs (4 atoms): 7 to 10 s each on 4 vCPUs, summing to 25 s.", "VASP, SCAN relaxation, 2 runs (4 atoms, 7×7×7 k-mesh, spin-polarised, 3 steps): 5.2 to 5.9 min each on 4 vCPUs.", "VASP, SCAN relaxation (4 atoms, 12×12×12 k-mesh, 3 steps): 3.4 min on 16 vCPUs (Intel Xeon).", "VASP, SCAN single point with band energies (4 atoms, 9×9×9 k-mesh, bands at 72 k-points): 3.2 min on 4 vCPUs (Intel Xeon).", "Together these used 2.1 vCPU-hours."]}}